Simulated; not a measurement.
{"formula": "Na2S·5H2O", "space_group": "Cmcm", "property": "Seebeck coefficient against doping and temperature", "of": {"carriers": "electrons"}, "method": {"name": "Boltzmann equation at a constant relaxation time, on r²SCAN's bands with spin–orbit coupling and without rVV10", "program": "The DFT code and BoltzTraP2 26.3.1", "known_error": "In our only tests with gaps over 1 eV in r²SCAN, on three oxides and TiCoSb, whose gaps reach 2.2 eV, it fell short of all 14 measured coefficients, typically by a third. Our checks add no k-points between the lines that a note describes, so a value can occasionally be off by several times what they show, above all where many bands cross near an edge, as in a supercell."}, "notes": ["Each mass is that of one parabolic band with as many electrons and the same conductivity or Seebeck coefficient.", "The values without an axis are for grains of all orientations side by side.", "While one sign of carrier conducts, the coefficient depends on how the relaxation time changes with energy, and not on its length. The second set of values has scattering in proportion to the density of states, which in doped crystals missed measurements by more, nearly always falling short, and sometimes had the wrong sign.", "The highest power factor is sought among the dopings of 10¹⁷ to 10²¹ per cm³ that give the coefficient the carriers' own sign, and leave the Fermi level within 0.5 eV of the gap.", "Doping only moves the Fermi level in the static crystal's bands, which is crude at 10²¹ per cm³. Phonon drag and polarons are left out, and whether the crystal can be so doped or so heated isn't calculated.", "The remaining notes are on the crystal's structure and ground state.", "The gap in r²SCAN+rVV10 is typically 20 to 30% too narrow, by our tests."], "caution": "Some of these results are doubtful; see the notes after them.", "values": {"net_doping_per_cm3": [1e+18, 1e+19, 1e+20, 1e+21], "seebeck_coefficient_microvolt_per_K": {"300 K": [-384, -196, -60, null], "600 K": [-475, -280, -111, null], "900 K": [-528, -332, -151, null]}, "seebeck_coefficient_with_scattering_by_density_of_states_microvolt_per_K": {"300 K": [-340, -155, -37, null], "600 K": [-427, -234, -76, null], "900 K": [-478, -283, -108, null]}, "seebeck_coefficient_by_axis_microvolt_per_K": {"a": {"300 K": [-384, -196, -60, null], "600 K": [-475, -281, -112, null], "900 K": [-530, -333, -152, null]}, "b": {"300 K": [-384, -195, -59, null], "600 K": [-474, -279, -110, null], "900 K": [-527, -331, -150, null]}, "c": {"300 K": [-385, -196, -60, null], "600 K": [-475, -280, -111, null], "900 K": [-528, -332, -151, null]}}, "conductivity_over_relaxation_time_1e18_per_ohm_m_s": {"300 K": [0.065, 0.64, 6.1, null], "600 K": [0.063, 0.63, 6.0, null], "900 K": [0.061, 0.61, 5.9, null]}, "conductivity_over_relaxation_time_by_axis_1e18_per_ohm_m_s": {"a": {"300 K": [0.072, 0.71, 6.8, null], "600 K": [0.07, 0.69, 6.7, null], "900 K": [0.068, 0.68, 6.6, null]}, "b": {"300 K": [0.057, 0.57, 5.4, null], "600 K": [0.055, 0.55, 5.2, null], "900 K": [0.053, 0.53, 5.1, null]}, "c": {"300 K": [0.066, 0.65, 6.2, null], "600 K": [0.064, 0.64, 6.1, null], "900 K": [0.062, 0.62, 6.0, null]}}, "fermi_level_above_the_conduction_band_bottom_eV": {"300 K": [-0.05, 0.02, 0.17, null], "600 K": [-0.16, -0.03, 0.16, null], "900 K": [-0.28, -0.1, 0.14, null]}, "conductivity_mass_in_electron_masses": {"300 K": [0.43, 0.44, 0.46, null], "600 K": [0.45, 0.45, 0.47, null], "900 K": [0.46, 0.46, 0.48, null]}, "seebeck_mass_in_electron_masses": {"300 K": [0.43, 0.43, 0.44, null], "600 K": [0.43, 0.43, 0.44, null], "900 K": [0.44, 0.44, 0.44, null]}, "highest_power_factor_over_relaxation_time_1e10_W_per_m_K2_s": {"300 K": 2.7, "600 K": 7.5, "900 K": 14}, "doping_at_that_power_factor_per_cm3": {"300 K": 3e+19, "600 K": 7e+19, "900 K": 1e+20}, "seebeck_coefficient_at_that_power_factor_microvolt_per_K": {"300 K": -130, "600 K": -135, "900 K": -136}, "gap_of_these_bands_eV": 4.02}, "structure": {"cell": {"a": 6.375, "b": 12.357, "c": 8.562}, "sites": [["Na", "4a", 0, 0, 0], ["Na", "4c", 0, 0.4546, 0.25], ["O", "4c", 0, 0.0919, 0.25], ["O", "16h", 0.2404, 0.3774, 0.074], ["H", "8g", 0.1237, 0.1386, 0.25], ["H", "16h", 0.1725, 0.3512, 0.5218], ["H", "16h", 0.1863, 0.1848, 0.6206], ["S", "4c", 0, 0.6867, 0.25]], "relaxed_in": "r²SCAN+rVV10", "starting_structure": "a measured one from the Crystallography Open Database"}, "ground_state": {"method": "r²SCAN+rVV10", "program": "dft", "energy_above_hull_meV_per_atom": 0, "magnetic_order": "none"}, "notes_on_the_results": {"notes": ["The bands have a gap of 4.02 eV, against a gap of 4.02 eV without spin–orbit coupling.", "Within 0.3 eV of their bottom, the conduction bands have minima at Γ (one valley).", "The sums count the calculated bands' states within 1.2 eV of the band edges, with BoltzTraP2's limit on the Fermi function's argument (fd._FD_XMAX) set to 60. For the second set, our script finds the mean squared velocity at each energy in bins of 0.005 meV, on up to eight randomly shifted k-meshes.", "BoltzTraP2 interpolated the bands from 276 k-points that symmetry leaves distinct, and misses further points near the edges by about 1 meV. The crystal's lattice planes lie up to 8.6 Å apart, so each k-point near a band edge was put on a line of 16 across the zone, at right angles to those planes. As a check, the sums were repeated with lines of half as many, and with a Fourier series that is smoother from one line to the next, each time with other random shifts. That changes the given tables of Seebeck coefficients and conductivities by 5% or less, with a coefficient's size taken as at least 86 μV/K and at most 500.", "A null Seebeck coefficient at one doping is where the Fermi level would lie over 0.5 eV beyond the gap, which wasn't calculated."]}, "run_times": {"this_property": ["r²SCAN single point (36 atoms, 36 k-points): 9 s on 4 vCPUs (AMD EPYC).", "r²SCAN single point (36 atoms, 144 k-points): 8 s on 16 vCPUs (AMD EPYC).", "r²SCAN single point with band energies (36 atoms, 36 k-points, bands at 48 k-points): 8 s on 16 vCPUs (AMD EPYC).", "r²SCAN single point with band energies (36 atoms, 36 k-points, bands at 8 k-points): 10 s on 4 vCPUs (AMD EPYC).", "r²SCAN+SOC single point with band energies, 3 runs (36 atoms, 36 k-points): from 11 s (bands at 34 k-points) to 22 s (bands at 56 k-points) on 16 vCPUs, summing to 48 s.", "r²SCAN+SOC single point with band energies (36 atoms, 36 k-points, bands at 198 k-points): 2.3 min on 16 vCPUs (Intel Xeon).", "BoltzTraP2, band interpolation and Boltzmann transport, 3 runs (36 atoms, 8 bands): from 17 s to 24 s (both of those: 276 irreducible k-points) on 4 vCPUs (AMD EPYC), summing to 60 s.", "BoltzTraP2, band interpolation and search for valleys (36 atoms, 8 bands, 84 irreducible k-points): 2 s on 4 vCPUs (AMD EPYC).", "Together these used 59 vCPU-minutes."]}}